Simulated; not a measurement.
{"formula": "SbBO4", "space_group": "I4_1/amd", "property": "electronic permittivity and Born charges", "method": {"name": "HSE06 perturbation theory, with the ions held, on the structure from r²SCAN", "program": "dft", "known_error": "In our tests of HSE06 on 19 crystals without moments, the electronic permittivity was typically 2% from the measured one, and at worst 35% too low."}, "notes": ["The indices and the reflectance, at normal incidence, hold well below the gap and above the vibrations, and the polarisability is by Clausius and Mossotti's relation. A single permittivity is a mean over directions, and the single index and the reflectance follow from the mean electronic permittivity. The principal indices are listed lowest first, and the birefringence is their spread.", "Tensors have x along a and y in the plane of a and b, and a Born tensor is that of the atom at its site's listed position, with a row for each direction of the field.", "The structure's stability wasn't tested in HSE06.", "The values leave out spin–orbit coupling.", "The remaining notes are on the crystal's structure and ground state.", "The gap in r²SCAN is typically 20 to 30% too narrow, by our tests."], "structure": {"origin_choice": 2, "cell": {"a": 6.235, "c": 5.546}, "sites": [["Sb", "4a", 0, 0.75, 0.125], ["B", "4b", 0, 0.25, 0.375], ["O", "16h", 0, 0.0735, 0.1973]], "relaxed_in": "r²SCAN", "starting_structure": "a calculated one from the Open Quantum Materials Database"}, "values": {"electronic_permittivity": 3.97, "refractive_index": 1.99, "principal_refractive_indices": [1.989, 1.995, 1.995], "birefringence": 0.006, "reflectance_below_the_gap": 0.11, "electronic_polarisability_Å3_per_formula_unit": 6.4, "electronic_permittivity_tensor": [[3.98, 0, 0], [0, 3.98, 0], [0, 0, 3.96]], "born_charges_e": [{"site": "Sb", "mean": 5.49, "tensor": [[5.6, 0, 0], [0, 5.6, 0], [0, 0, 5.27]]}, {"site": "B", "mean": 2.7, "tensor": [[2.3, 0, 0], [0, 2.3, 0], [0, 0, 3.51]]}, {"site": "O", "mean": -2.05, "tensor": [[-1.19, 0, 0], [0, -2.76, -0.5], [0, -0.3, -2.19]]}]}, "ground_state": {"method": "r²SCAN", "program": "dft", "energy_above_hull_meV_per_atom": 91, "magnetic_order": "none"}, "run_times": {"this_property": ["HSE06 single point (12 atoms, 45 k-points): 10 s on 16 vCPUs (Intel Xeon).", "HSE06 DFPT permittivity and Born charges with their ground state (12 atoms, 45 k-points, further k-points of its own for the field's response): 25 s on 16 vCPUs (Intel Xeon).", "Together these used 9.3 vCPU-minutes."]}}